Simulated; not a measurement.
{"formula": "RbZnCrCl6", "space_group": "P312", "property": "effective masses", "method": {"name": "r²SCAN+U+rVV10 without spin–orbit coupling or phonons, as the bare bands' conductivity masses, averaged over each edge's carriers at 300 K", "program": "The DFT code and BoltzTraP2 26.3.1"}, "notes": ["A carrier's mass is the harmonic mean over directions.", "The distance to the next band is the least at one k-point, among the states within 0.1 eV of the edge.", "A density-of-states mass is that of one band with both spins which would hold as many carriers.", "The moments are held in their order, which a real crystal may have lost at 300 K. Another order, even of nearly the same energy, can halve or double a heavy mass.", "These masses can depend strongly on the U, and with the same U two codes differed by a quarter in one of our tests. Real carriers in such a crystal may hop as small polarons, which are left out.", "Coordinates of k are in the reciprocal axes of the conventional cell.", "The remaining notes are on the crystal's structure and ground state.", "In our tests on five chlorides and bromides, the gap in r²SCAN with a U was up to 1.5 eV too narrow.", "r²SCAN+U+rVV10 can choose the wrong magnetic order, or give one to a crystal that really has none."], "caution": "Some of these results are doubtful; see the notes after them.", "structure": {"cell": {"a": 6.214, "c": 7.309}, "sites": [["Rb", "1a", 0, 0, 0], ["Zn", "1d", "1/3", "2/3", 0.5], ["Cr", "1f", "2/3", "1/3", 0.5], ["Cl", "6l", 0.3709, 0.011, 0.3138]], "relaxed_in": "r²SCAN+U+rVV10 (U = 1 eV on Cr)", "starting_structure": "a calculated one from the Alexandria database"}, "values": {"electron_mass_mₑ": 14, "electron_masses_by_direction_mₑ": {"in the ab plane": 14, "along c": 14}, "electron_density_of_states_mass_mₑ": 10, "effective_density_of_conduction_states_at_300_K_per_cm3": 7.9e+20, "conduction_bottom_at": "near k = (0.33, 0.29, 0.28)", "distance_to_the_next_conduction_band_of_its_spin_eV": 0.0, "distance_to_the_conduction_bottom_of_the_other_spin_eV": 1.1, "hole_mass_mₑ": 12, "hole_masses_by_direction_mₑ": {"in the ab plane": 11, "along c": 14}, "hole_density_of_states_mass_mₑ": 7.8, "effective_density_of_valence_states_at_300_K_per_cm3": 5.5e+20, "valence_top_at": "near k = (0.33, 0.33, 0.03)", "distance_to_the_next_valence_band_of_its_spin_eV": 0.0, "distance_to_the_valence_top_of_the_other_spin_eV": 0.2}, "ground_state": {"method": "r²SCAN+U+rVV10", "program": "dft", "energy_above_hull_meV_per_atom": 37, "magnetic_order": "ferromagnetic", "kind_of_order_is_decided_in_this_method": false}, "notes_on_the_results": {"notes": ["The remaining notes are on the crystal's structure and ground state.", "The magnetic order is undecided, since the lowest states are too close to rank with confidence.", "The gap depends on the order: in r²SCAN+U+rVV10 and on the same k-points, another state, with opposed spins and no net moment, has a gap that is 0.08 eV wider."], "on_the_method": {"known_error": "We have no test on magnets or on bands as narrow as its electrons' and holes', whose masses depend strongly on the functional and the U, and whose real carriers often hop as small polarons."}}, "run_times": {"this_property": ["r²SCAN+U+rVV10 single point with band energies, 5 runs (9 atoms, 192 k-points, spin-polarised): from 15 s (bands at 2 k-points) to 58 s (bands at 320 k-points) on 16 vCPUs (Intel Xeon), summing to 3.0 min.", "BoltzTraP2, band interpolation and Boltzmann transport (9 atoms, 11 bands, 170 irreducible k-points): 6 s on 4 vCPUs (AMD EPYC).", "Together these used 48 vCPU-minutes."]}}